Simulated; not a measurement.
{"formula": "Ni3OF5", "space_group": "P1", "property": "relaxed structure and formation energy", "method": {"name": "r²SCAN+U (U = 2.4 eV on Ni)", "program": "dft", "known_error": "On oxides and halides with a U in our tests, it missed measured formation enthalpies by 0.03 eV per atom and volumes by 1% on average. Its competing phases and elements may have used any of our builds. Put on one zero, their energies agreed within 0.13 meV per atom in nine of ten, but about one magnetic run in fifty ended in another state."}, "notes": ["A learned potential took the relaxation's first steps, and DFT finished it. No distortion of lower symmetry was looked for, except any that an order of spins or orbitals brings, so the crystal may be unstable against one.", "The hull is built from a list of measured and predicted phases of these elements, in the same method. Most of those were relaxed by a learned potential and then loosely by DFT, which in a few left the potential's cell as it was.", "The energies of the metals with a U, and of O₂, F₂ and Cl₂, each have a shift that is fitted to measured formation enthalpies.", "In our tests on fluorides of Cr and Co, the method favoured the metal's higher valence by about 0.2 eV per metal atom, which bears on the energy above the hull.", "A label such as Ni1 counts that element's sites, in the structure's order.", "The formation energy is relative to Ni's fitted energy, O₂'s fitted energy and F₂'s fitted energy.", "Its gap is called direct or indirect in the zone of the magnetic cell, which is twice as large as the crystal's primitive cell and folds its bands.", "In our tests on five chlorides and bromides, the gap in r²SCAN with a U was up to 1.5 eV too narrow. We have tested no fluoride, whose gap may be several eV too narrow.", "r²SCAN+U can choose the wrong magnetic order, or give one to a crystal that really has none."], "values": {"formation_energy_eV_per_atom": -1.995, "energy_above_hull_meV_per_atom": 68, "band_gap_eV": 1.38, "gap_is_direct": true, "least_direct_gap_eV": 1.38, "density_g_per_cm3": 4.81, "volume_Å3_per_atom": 11.02, "magnetic_order": "antiferromagnetic", "kind_of_order_is_decided_in_this_method": true, "net_moment_μB_per_formula_unit": 0.0, "dimensions_of_bonding": 3, "is_polar": true, "nearest_neighbours_Å": {"Ni–O": 1.93, "Ni–F": 1.99}, "neighbours": {"Ni1": "6 F at 1.99 to 2.02 Å [NiF₆ octahedron, angles 79 to 102°]", "Ni2, Ni3, Ni4 and Ni5": "1 O at 1.93 to 1.94 Å and 5 F at 1.99 to 2.04 Å [NiOF₅ octahedron, angles 79 to 103°]", "Ni6": "2 O at 1.93 and 1.95 Å and 4 F (1 at 2.01, 2 at 2.02 and 1 at 2.05 Å) [NiO₂F₄ octahedron, angles 80 to 101°]", "O1 and O2": "3 Ni at 1.93 to 1.95 Å", "F1, F2, F3, F4, F5, F6, F7, F8 and F10": "3 Ni at 1.99 to 2.04 Å", "F9": "3 Ni (2 at 2.02 and 1 at 2.05 Å)"}, "shortest_distances_of_other_pairs_Å": {"Ni–Ni": 2.96}, "lowest_mixture_of_other_formulas": [{"formula": "NiF2", "space_group": "P4_2/mnm", "share_of_atoms": 0.833, "formation_energy_eV_per_atom": -2.309, "structure_is_from": "the Materials Project"}, {"formula": "Ni7O8", "space_group": "Fm-3m", "share_of_atoms": 0.119, "formation_energy_eV_per_atom": -1.166, "structure_is_from": "our own calculations"}, {"formula": "O2", "share_of_atoms": 0.048}], "energy_above_that_mixture_meV_per_atom": 68}, "structure": {"cell": {"a": 5.561, "b": 5.573, "c": 7.249, "alpha": 72.24, "beta": 72.31, "gamma": 72.37}, "sites": [["Ni", "1a", 0, 0, 0], ["Ni", "1a", 0.0048, 0.0119, 0.4965], ["Ni", "1a", 0.3264, 0.3349, 0.1734], ["Ni", "1a", 0.3452, 0.3446, 0.6704], ["Ni", "1a", 0.6666, 0.6651, 0.8293], ["Ni", "1a", 0.682, 0.6534, 0.3425], ["O", "1a", 0.5744, 0.5659, 0.632], ["O", "1a", 0.9771, 0.3611, 0.3356], ["F", "1a", 0.0366, 0.645, 0.6671], ["F", "1a", 0.1086, 0.1101, 0.7012], ["F", "1a", 0.2333, 0.2324, 0.9676], ["F", "1a", 0.3038, 0.6976, 0.0006], ["F", "1a", 0.3767, 0.962, 0.3349], ["F", "1a", 0.4391, 0.4324, 0.3701], ["F", "1a", 0.6423, 0.0336, 0.67], ["F", "1a", 0.6952, 0.3025, 0.0046], ["F", "1a", 0.768, 0.7634, 0.037], ["F", "1a", 0.906, 0.8984, 0.2985]], "relaxed_in": "r²SCAN+U (U = 2.4 eV on Ni)", "before_relaxation": {"source": "a calculated one from the Alexandria database", "space_group": "P1", "cell": {"a": 5.628, "b": 5.633, "c": 7.325, "alpha": 72.31, "beta": 72.3, "gamma": 72.27}, "sites": [["Ni", "1a", 0, 0, 0], ["Ni", "1a", 0.004, 0.0105, 0.4972], ["Ni", "1a", 0.3276, 0.3351, 0.1731], ["Ni", "1a", 0.3437, 0.3436, 0.671], ["Ni", "1a", 0.6673, 0.6655, 0.8305], ["Ni", "1a", 0.6802, 0.655, 0.342], ["O", "1a", 0.5739, 0.5665, 0.632], ["O", "1a", 0.9756, 0.362, 0.3364], ["F", "1a", 0.0358, 0.6456, 0.667], ["F", "1a", 0.1081, 0.1105, 0.7017], ["F", "1a", 0.231, 0.2333, 0.9684], ["F", "1a", 0.3041, 0.6976, 0.0006], ["F", "1a", 0.3741, 0.963, 0.3354], ["F", "1a", 0.4389, 0.4323, 0.3713], ["F", "1a", 0.6425, 0.0337, 0.671], ["F", "1a", 0.6948, 0.3032, 0.0045], ["F", "1a", 0.7686, 0.7641, 0.0382], ["F", "1a", 0.9045, 0.8994, 0.2983]]}}, "notes_on_the_results": {"notes": ["Through its 6 F, Ni1 shares edges with 2 Ni, and corners with 8 Ni (Ni–F–Ni 128 to 131°). Through their 1 O and 5 F, Ni2 to Ni5 each share edges with 2 Ni, and corners with 8 Ni (Ni–O/F–Ni 128 to 134°). Through its 2 O and 4 F, Ni6 shares edges with 2 Ni, and corners with 8 Ni (Ni–O/F–Ni 129 to 134°).", "Another structure of this formula, one from the Materials Project in space group Amm2, is level with the crystal, and has nearly the same volume.", "Occupations of the d shells' natural orbitals, out of 1 for each spin, with U = 2.4 eV on Ni: Ni1, majority 1.00 × 5 and minority 1.00 × 3, 0.10 × 2; Ni2, majority 1.00 × 5 and minority 1.00 × 2, 0.93, 0.15, 0.10; Ni3, majority 1.00 × 5 and minority 1.00 × 2, 0.93, 0.15, 0.10; Ni4, majority 1.00 × 5 and minority 1.00 × 2, 0.93, 0.14, 0.10. Other sites are left out."]}, "run_times": {"relaxation_and_ground_state": ["The learned potential PET-OMat, first guess at the structure, which DFT may not use (18 atoms): 9 s on 4 vCPUs (AMD EPYC).", "r²SCAN+U single point, 32 runs (spin-polarised): from 8 s (36 atoms, 18 k-points, light settings) to 71 s (36 atoms, 112 k-points) on 16 vCPUs, summing to 10 min.", "r²SCAN+U single point, 24 runs (18 atoms, light settings): from 8 s (36 k-points) to 22 s (36 k-points, spin-polarised) on 4 vCPUs (AMD EPYC), summing to 7.3 min.", "r²SCAN+U relaxation, 3 runs (spin-polarised): from 19 s (18 atoms, 48 k-points, 5 steps) to 88 s (36 atoms, 112 k-points, 4 steps) on 16 vCPUs (AMD EPYC), summing to 2.1 min.", "r²SCAN+U single point with band energies, 2 runs (36 atoms, 112 k-points, spin-polarised): 69 s (bands at 7 k-points) and 3.2 min (bands at 112 k-points) on 16 vCPUs (AMD EPYC).", "Together these used 5.0 vCPU-hours."]}}